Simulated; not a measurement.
{"formula": "Cd2Re2O7", "space_group": "I-4m2", "property": "relaxed structure and ground state", "method": {"name": "PBEsol", "program": "dft", "in_general": "The crystal is relaxed with density functional theory in a plane-wave PAW code, using PBEsol, a GGA functional, with spin. DFT starts from a learned potential's guess (PET-MAD or PET-OMat) where that lies near the starting structure, and from the starting structure too where the guess goes far. A few collinear magnetic orders are tried wherever a moment survives, and the relaxation keeps the starting symmetry unless such an order lowers it. All this is at 0 K, for perfectly ordered crystals, without zero-point energy, spin–orbit coupling, a Hubbard U or long-range dispersion forces."}, "values": {"volume_Å3_per_atom": 12.18, "density_g_per_cm3": 8.79, "formation_energy_eV_per_atom": -1.42, "band_gap_eV": 0.0, "magnetic_order": "none"}, "structure": {"cell": {"a": 7.227, "c": 10.259}, "sites": [["Cd", "8i", 0.2381, 0, 0.8623], ["Re", "8i", 0.2504, 0, 0.3756], ["O", "2a", 0, 0, 0], ["O", "2c", 0, 0.5, 0.25], ["O", "4e", 0, 0, 0.2933], ["O", "4f", 0, 0.5, 0.5824], ["O", "8g", 0.3205, 0.3205, 0], ["O", "8h", 0.2988, 0.7988, 0.25]], "relaxed_in": "PBEsol", "starting_structure": "a measured one from the Crystallography Open Database", "before_relaxation": {"space_group": "Fd-3m", "origin_choice": 2, "cell": {"a": 10.219}, "sites": [["Cd", "16c", 0, 0, 0], ["Re", "16d", 0.5, 0.5, 0.5], ["O", "8a", 0.125, 0.125, 0.125], ["O", "48f", 0.4411, 0.125, 0.125]]}}, "measured": ["Measured at an unlisted temperature, in space group Fd-3m: a = 10.219 Å (Donohue et al., Inorganic Chemistry 4, 1152, 1965; COD 4344503). The relaxed volume is 0.4% larger. The relaxed crystal is less symmetric than the measured one: its cell's shape differs by strains of up to 0.2%, and its atoms are displaced by up to 0.23 Å."], "notes_on_the_results": {"notes": ["Relaxed Cd₂Re₂O₇: space group I-4m2, 22 atoms in the primitive cell, 12.18 Å³ per atom, 8.79 g/cm³", "The crystal began in space group Fd-3m with 22 atoms in the primitive cell, and lost some of that symmetry.", "Neighbours: Cd has 8 O (5 at 2.22 to 2.46 and 3 at 2.78 to 2.95 Å). Re has 6 O at 1.85 to 2.00 Å [ReO₆ octahedron, angles 83 to 96°]. O1 and O2 have 4 Cd at 2.22 to 2.23 Å. O3 and O6 have 2 Re at 1.97 to 2.00 Å (130 to 133° apart) and 2 Cd at 2.35 to 2.46 Å. O4 and O5 have 2 Re at 1.85 to 1.89 Å (146 to 153° apart) and 2 Cd at 2.78 to 2.95 Å. The shortest Cd–Cd distance is 3.44 Å, Cd–Re 3.49 Å and Re–Re 3.61 Å.", "Formation energy: −1.420 eV per atom, from hcp Cd (space group P6_3/mmc), hcp Re (space group P6_3/mmc) and O₂ molecules.", "Magnetism: no moments. This structure was reached by a start whose moments died as it relaxed, and no other start with spin was tried on it.", "This is the lowest state found from 15 collinear starts. On the structure relaxed from parallel spins, rougher runs with fewer k-points give the states these energies in meV per Re, by the share of Re–Re pairs that are opposed: parallel (0.2 μB on Re), 0; 1/3 at 3.61 Å and 2/3 at 7.23 Å (0.3 μB on Re), +3.6; half at 3.61 Å and none at 7.23 Å (0.3 μB on Re), +6.1; 2/3 at 3.61 Å and none at 7.23 Å (0.3 μB on Re), +8.6. With each relaxed and with the full k-points, this state lies 141 meV per Re below parallel spins. Parallel spins relaxed to another structure, so that difference includes the change of structure. The list leaves out further states, from +9.1 up.", "Band gap (PBEsol): none, as the valence and conduction bands overlap, by at least 0.30 eV. The density of states at the Fermi level, averaged over about 0.1 eV, is 0.20 per eV per atom."]}, "run_times": {"this_calculation": ["PBEsol single point, 19 runs: from 6 s (22 atoms, 4×4×4 k-mesh, light settings) to 6.7 min (44 atoms, 245 k-points) on 4 vCPUs, summing to 13 min.", "PBEsol single point, 2 runs (spin-polarised): 23 s (44 atoms, 32 k-points, light settings) and 25 s (22 atoms, 7×7×7 k-mesh) on 16 vCPUs.", "PBEsol relaxation, 3 runs (spin-polarised): from 10 s (22 atoms, 5×5×5 k-mesh, 5 steps) to 2.5 min (44 atoms, 72 k-points, 10 steps) on 16 vCPUs, summing to 4.2 min.", "PBEsol relaxation (22 atoms, 5×5×5 k-mesh, 4 steps): 6 s on 4 vCPUs (AMD EPYC).", "PBEsol single point with band energies, 3 runs (22 atoms, 200 k-points): from 44 s (bands at 9 k-points) to 1.7 min (bands at 249 k-points) on 4 vCPUs (Intel Xeon), summing to 3.7 min.", "Together these used 2.4 vCPU-hours."]}}